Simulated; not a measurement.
{"formula": "PaOSeI", "space_group": "R3m", "property": "electric field gradients and quadrupole couplings", "method": {"name": "r²SCAN+rVV10", "program": "dft", "known_error": "In our tests on 74 crystals, 83 quadrupole couplings of various elements lay typically 10% from the measured ones, and within 25% four times in five, though small ones can be far off."}, "notes": ["The gradients are for atoms at rest. Vzz is the tensor's principal value of largest size. A coupling is the size of eQVzz/h, for the isotope's tabulated quadrupole moment Q (Stone, IAEA, INDC(NDS)-0833, 2021). The gradients are calculated with harder PAW data than usual, which can change the gradients at elements other than Pa by about a tenth.", "Spin–orbit coupling is left out, which can move the gradients at and beside Pa and I. In our tests it moved some heavy elements' by next to nothing, and Bi's in Bi₂Se₃ by over half.", "The remaining notes are on the crystal's structure and ground state.", "Few compounds of Pa have been made, so a missing competing phase is likelier than usual.", "The ground state's two gaps alone don't show whether spin–orbit coupling has inverted the bands.", "Where empty 5f levels set the gap, that in r²SCAN+rVV10 can be far narrower than a hybrid functional's, and we haven't tested it against measurement.", "With spin–orbit coupling a gap in r²SCAN+rVV10 is usually too narrow, unless the bands are inverted, so it needn't be nearer the real one than the gap without."], "structure": {"cell": {"a": 3.88, "c": 22.337}, "sites": [["Pa", "3a", 0, 0, 0], ["O", "3a", 0, 0, 0.3254], ["Se", "3a", 0, 0, 0.7478], ["I", "3a", 0, 0, 0.5575]], "relaxed_in": "r²SCAN+rVV10", "starting_structure": "a calculated one from the Alexandria database"}, "values": {"sites": {"Pa": {"Vzz_1e21_V_per_m2": 60.1, "asymmetry": 0.0, "Vzz_axis": "along c"}, "O": {"Vzz_1e21_V_per_m2": -2.73, "asymmetry": 0.0, "isotope": "17O", "quadrupole_coupling_size_MHz": 1.69, "highest_NQR_line_MHz": 0.507}, "Se": {"Vzz_1e21_V_per_m2": 8.53, "asymmetry": 0.0}, "I": {"Vzz_1e21_V_per_m2": 15.7, "asymmetry": 0.0, "isotope": "127I", "quadrupole_coupling_size_MHz": 261, "highest_NQR_line_MHz": 78.3}}}, "ground_state": {"method": "r²SCAN+rVV10", "program": "dft", "energy_above_hull_meV_per_atom": 0, "magnetic_order": "none"}, "run_times": {"this_property": ["r²SCAN+rVV10 single point with electric field gradients (4 atoms, 400 k-points, 800 eV cutoff): 57 s on 4 vCPUs (Intel Xeon)."]}}